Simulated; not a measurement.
{"formula": "SrAl4O7", "space_group": "C2/c", "property": "lattice thermal conductivity", "of": {"temperature_K": 300}, "method": {"name": "the phonons' Boltzmann equation with three-phonon, four-phonon and isotope scattering, and wave-like tunnelling between branches, on forces from r²SCAN", "program": "The DFT code, phono3py 4.13 and FourPhonon 1.3, with our own scripts for the force constants", "known_error": "In our test of r²SCAN near 300 K on 44 crystals that are bonded in three dimensions, it lay typically 13% above single crystals' measured values and 50% above polycrystals', and one in ten was off by a factor of 2."}, "notes": ["The conductivity is a mean over directions, for the perfect lattice as it is at 0 K, whether or not that survives to this temperature.", "The force constants were fitted to the forces in 70 randomly displaced supercells, with Born charges found by perturbation theory with r²SCAN.", "The strongest bonds set the cubic forces' share, which says little of a loosely held atom.", "The carriers' medians are weighted by the heat that each mode carries, and that of the free path needn't be the product of the other two. These medians follow whichever modes still carry the heat, so more scattering can raise them.", "Branches are counted from the lowest at each wavevector.", "The phonons' mesh has 270 wavevectors, and a listed mode's share of the heat is that of all its equivalent wavevectors together. The modes nearest Γ also stand for the longer waves that the mesh misses, so their shares, and those of the lowest frequencies, depend on the mesh.", "Tunnelling between branches is in the conductivity, and is left out of the shares of the heat and of the medians. Tunnelling isn't calculated again for any figure in grains, with one isotope or without four-phonon scattering.", "The grains' walls are taken to scatter every phonon.", "Wavevectors q are in the reciprocal axes of the conventional cell.", "The remaining notes are on the crystal's structure and ground state.", "The gap in r²SCAN is typically 20 to 30% too narrow, by our tests."], "structure": {"cell": {"a": 13.058, "b": 9.03, "c": 5.549, "beta": 106.17}, "sites": [["Sr", "4e", 0, 0.1894, 0.25], ["Al", "8f", 0.1214, 0.4402, 0.7654], ["Al", "8f", 0.1686, 0.0867, 0.7941], ["O", "4e", 0, 0.4749, 0.25], ["O", "8f", 0.119, 0.0377, 0.045], ["O", "8f", 0.1249, 0.259, 0.6704], ["O", "8f", 0.1903, 0.445, 0.097]], "relaxed_in": "r²SCAN", "starting_structure": "a measured one from the Crystallography Open Database"}, "values": {"conductivity_W_per_m_K": 8.4, "conductivity_by_axis_W_per_m_K": {"a": 7.1, "b": 7.0, "c": 11}, "isotopically_pure_conductivity_W_per_m_K": 8.4, "conductivity_in_100_nm_grains_W_per_m_K": 5.4, "lattice_thermal_diffusivity_mm2_per_s": 3.9, "isochoric_heat_capacity_MJ_per_m3_K": 2.13, "heat_carriers": {"median_free_path_nm": 51, "median_speed_km_per_s": 3.4, "median_lifetime_ps": 12, "percent_of_heat_capacity_that_carries_half_the_heat": 0.78}, "frequency_below_which_heat_is_carried_cm-1": {"50%": 68, "90%": 306}, "percent_of_heat_by_frequency_cm-1": {"0 to 50": 28, "50 to 100": 38, "100 to 150": 8, "150 to 200": 6, "200 to 250": 5, "250 to 300": 4, "300 to 350": 3, "350 to 400": 2, "400 to 450": 1, "over 450": 5}, "percent_of_heat_by_branch": {"1": 25, "2": 27, "3": 15, "4": 2, "5": 2, "6": 1, "7 to 72": 29}, "modes_that_carry_the_most_heat": [{"branch": 2, "at": "q = (0, 1/5, 0)", "equivalent_wavevectors": 2, "frequency_cm-1": 32, "speed_km_per_s": 4.2, "lifetime_ps": 100, "percent_of_heat": 4.0}, {"branch": 2, "at": "q = (0, 0, 1/9)", "equivalent_wavevectors": 2, "frequency_cm-1": 30, "speed_km_per_s": 4.3, "lifetime_ps": 100, "percent_of_heat": 3.7}, {"branch": 1, "at": "q = (0, 1/5, 0)", "equivalent_wavevectors": 2, "frequency_cm-1": 21, "speed_km_per_s": 2.6, "lifetime_ps": 170, "percent_of_heat": 2.6}, {"branch": 3, "at": "q = (0, 1/5, 0)", "equivalent_wavevectors": 2, "frequency_cm-1": 58, "speed_km_per_s": 7.6, "lifetime_ps": 20, "percent_of_heat": 2.5}, {"branch": 1, "at": "q = (1/3, 0, −1/9)", "equivalent_wavevectors": 2, "frequency_cm-1": 32, "speed_km_per_s": 3.4, "lifetime_ps": 89, "percent_of_heat": 2.5}, {"branch": 1, "at": "q = (1/3, 0, 0)", "equivalent_wavevectors": 2, "frequency_cm-1": 31, "speed_km_per_s": 3.5, "lifetime_ps": 78, "percent_of_heat": 2.5}, {"branch": 2, "at": "q = (1/3, 1/5, 0)", "equivalent_wavevectors": 4, "frequency_cm-1": 48, "speed_km_per_s": 4.0, "lifetime_ps": 38, "percent_of_heat": 2.5}, {"branch": 3, "at": "q = (1/3, 0, 0)", "equivalent_wavevectors": 2, "frequency_cm-1": 66, "speed_km_per_s": 7.0, "lifetime_ps": 18, "percent_of_heat": 2.3}], "heat_capacity_weighted_anharmonic_linewidth_percent_of_frequency": 1.1, "cubic_forces_at_classical_thermal_displacements_percent_of_harmonic": 14, "four_phonon_percent_of_heat_carrying_phonons_scattering": 6, "tunnelling_percent_of_conductivity": 7}, "ground_state": {"method": "r²SCAN", "program": "dft", "energy_above_hull_meV_per_atom": 12, "magnetic_order": "none"}, "notes_on_the_results": {"notes": ["The conductivity would be 6% higher without four-phonon scattering, and 1% lower in the relaxation-time approximation.", "Our own correction for the longest sound waves, which phono3py's mesh samples poorly, gives 15% of the conductivity.", "A separate calculation of its harmonic spectrum, by frozen waves, found no imaginary mode at its own wavevectors."]}, "run_times": {"this_property": ["Drawing of randomly displaced supercells: 1 s on 4 vCPUs (AMD EPYC).", "r²SCAN single point, 74 runs: from 8 s (72 atoms, 4 k-points) to 67 s (120 atoms, 6 k-points) on 16 vCPUs, summing to 24 min.", "r²SCAN DFPT permittivity and Born charges with their ground state (24 atoms, 32 k-points, 64-point k-mesh for the field's response in a reduced basis): 56 s on 16 vCPUs (AMD EPYC).", "phono3py and FourPhonon, phonon Boltzmann transport with three-phonon scattering and randomly sampled four-phonon processes, after a fit of force constants to given forces (24 atoms, 270 three-phonon q-points): 9.2 min on 16 vCPUs (AMD EPYC).", "Together these used 9.1 vCPU-hours."]}}